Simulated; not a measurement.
{"series": "added S, on bare Cu(110)", "what_changes": "the coverage", "about": "These values are gathered from the members' own records, and the series may have further members that aren't given here. A pair of members is compared in the methods that have both. The methods disagree on it if two put it in opposite orders, each by more than any stated margin, and it's otherwise too close to tell if one is within that margin. Signs are counted likewise. A percentage is null where the mean size is within the margin. Agreement between methods doesn't show that they're right.", "quantities": [{"quantity": "the mean energy of 1/2 S₂(g) → S(surface), in eV", "methods_and_checks": ["r²SCAN+rVV10, on the lowest structures that a search on learned potentials and DFT's relaxations found. A mean or a change counts from the starting surface. RPBE and rev-vdW-DF2 are single points on the r²SCAN+rVV10 structures and lattice, and of those only rev-vdW-DF2 has dispersion. The cell keeps the untreated lattice, so a modified layer can be strained. Energies have no zero-point, thermal or spin–orbit terms, and none is a barrier. Against measurements, r²SCAN+rVV10 overbound atoms on metals by a mean 12% of their bonds (28% for halogens), where RPBE erred by 5%, and its shifts of levels were off by 38%. Both missed our marks."], "members": [{"member": "1.4 per nm², or 1/8 for each (1×1) cell of the unreconstructed face", "note": "The added atoms lie on the surface, and break none of its back bonds.", "r²SCAN+rVV10": -2.78, "RPBE": -1.96, "rev-vdW-DF2": -2.45}, {"member": "2.8 per nm², or 1/4 for each (1×1) cell of the unreconstructed face", "note": "The added atoms lie on the surface, and break none of its back bonds.", "r²SCAN+rVV10": -2.79, "RPBE": -1.97, "rev-vdW-DF2": -2.45}, {"member": "5.6 per nm², or 1/2 for each (1×1) cell of the unreconstructed face", "note": "The added atoms lie on the surface, and break none of its back bonds.", "r²SCAN+rVV10": -2.68, "RPBE": -1.92, "rev-vdW-DF2": -2.39}, {"member": "8.4 per nm², or 3/4 for each (1×1) cell of the unreconstructed face", "note": "Back bonds broken in the cell: 14. Added atoms that lie beneath a neighbour: 0. Atoms other than H, N, O, S and halogens that lie over 1.2 Å from the starting places that they best match: 2 Cu (up to 5.3 Å; 2 lifted by over 1.5 Å, and at most 1.8). New bonds among the surface's own atoms: 4 Cu–Cu.", "r²SCAN+rVV10": -2.3, "RPBE": -1.52, "rev-vdW-DF2": -2.04}, {"member": "11.2 per nm², or 1 for each (1×1) cell of the unreconstructed face", "note": "Back bonds broken in the cell: 22. Added atoms that lie beneath a neighbour: 2. Atoms other than H, N, O, S and halogens that lie over 1.2 Å from the starting places that they best match: 4 Cu (up to 3.4 Å; 2 lifted by over 1.5 Å, and at most 2.7). New bonds among the surface's own atoms: 4 Cu–Cu.", "r²SCAN+rVV10": -1.96, "RPBE": -1.24, "rev-vdW-DF2": -1.75}, {"member": "16.7 per nm², or 3/2 for each (1×1) cell of the unreconstructed face", "note": "Back bonds broken in the cell: 54. Added atoms that lie beneath a neighbour: 6. Atoms other than H, N, O, S and halogens that lie over 1.2 Å from the starting places that they best match: 10 Cu (up to 3.9 Å; 10 lifted by over 1.5 Å, and at most 3.7). With so many moved, another matching of the atoms could give far fewer broken and new bonds. New bonds among the surface's own atoms: 4 Cu–Cu.", "r²SCAN+rVV10": -1.74, "RPBE": -1.1, "rev-vdW-DF2": -1.57}], "agreement": {"margin": 0.03, "all methods": {"on_each_member's_sign": {"agree": 6, "disagree": 0}, "on_each_pair's_order": {"agree": 14, "disagree": 0, "too_close_to_tell": 1}}, "RPBE against r²SCAN+rVV10": {"on_each_member's_sign": {"agree": 6, "disagree": 0}, "on_each_pair's_order": {"agree": 14, "disagree": 0, "too_close_to_tell": 1}, "mean_difference": 0.757, "mean_absolute_difference_as_percent_of_the_mean_size": 31.9, "mean_absolute_difference_in_changes_between_members_as_percent_of_their_mean_size": 15.1}, "rev-vdW-DF2 against r²SCAN+rVV10": {"on_each_member's_sign": {"agree": 6, "disagree": 0}, "on_each_pair's_order": {"agree": 14, "disagree": 0, "too_close_to_tell": 1}, "mean_difference": 0.267, "mean_absolute_difference_as_percent_of_the_mean_size": 11.2, "mean_absolute_difference_in_changes_between_members_as_percent_of_their_mean_size": 15.3}}}, {"quantity": "the change of the work function, in eV", "methods_and_checks": [{"for": ["1.4 per nm², or 1/8 for each (1×1) cell of the unreconstructed face", "2.8 per nm², or 1/4 for each (1×1) cell of the unreconstructed face", "5.6 per nm², or 1/2 for each (1×1) cell of the unreconstructed face"], "about": "r²SCAN+rVV10, on the lowest structures that a search on learned potentials and DFT's relaxations found. A mean or a change counts from the starting surface. RPBE and rev-vdW-DF2 are single points on the r²SCAN+rVV10 structures and lattice, and of those only rev-vdW-DF2 has dispersion. The cell keeps the untreated lattice, so a modified layer can be strained. Energies have no zero-point, thermal or spin–orbit terms, and none is a barrier. Against measurements, r²SCAN+rVV10 overbound atoms on metals by a mean 12% of their bonds (28% for halogens), where RPBE erred by 5%, and its shifts of levels were off by 38%. Both missed our marks."}, {"for": ["8.4 per nm², or 3/4 for each (1×1) cell of the unreconstructed face", "11.2 per nm², or 1 for each (1×1) cell of the unreconstructed face", "16.7 per nm², or 3/2 for each (1×1) cell of the unreconstructed face"], "about": "r²SCAN+rVV10, on the lowest structures that a search on learned potentials and DFT's relaxations found. A mean or a change counts from the starting surface. RPBE and rev-vdW-DF2 are single points on the r²SCAN+rVV10 structures and lattice, and of those only rev-vdW-DF2 has dispersion. The cell keeps the untreated lattice, so a modified layer can be strained. Energies have no zero-point, thermal or spin–orbit terms, and none is a barrier. Against measurements, r²SCAN+rVV10 overbound atoms on metals by a mean 12% of their bonds (28% for halogens), where RPBE erred by 5%, and its shifts of levels were off by 38%. Both missed our marks. A rebuilt layer's shift of levels depends on the structure that its search ended in, which all the methods share. In 76 such layers a second search moved it by a mean 22% (0.24 eV) in r²SCAN+rVV10, and by up to 2 eV, with a change of sign. It moved 78 plain overlayers' shifts by a mean 4%, and seven of those by 0.05 to 0.5 eV."}], "members": [{"member": "1.4 per nm², or 1/8 for each (1×1) cell of the unreconstructed face", "r²SCAN+rVV10": 0.2, "RPBE": 0.2, "rev-vdW-DF2": 0.17}, {"member": "2.8 per nm², or 1/4 for each (1×1) cell of the unreconstructed face", "r²SCAN+rVV10": 0.39, "RPBE": 0.39, "rev-vdW-DF2": 0.34}, {"member": "5.6 per nm², or 1/2 for each (1×1) cell of the unreconstructed face", "r²SCAN+rVV10": 0.66, "RPBE": 0.63, "rev-vdW-DF2": 0.52}, {"member": "8.4 per nm², or 3/4 for each (1×1) cell of the unreconstructed face", "r²SCAN+rVV10": 0.78, "RPBE": 0.74, "rev-vdW-DF2": 0.64}, {"member": "11.2 per nm², or 1 for each (1×1) cell of the unreconstructed face", "r²SCAN+rVV10": 0.91, "RPBE": 0.85, "rev-vdW-DF2": 0.76}, {"member": "16.7 per nm², or 3/2 for each (1×1) cell of the unreconstructed face", "r²SCAN+rVV10": 0.83, "RPBE": 0.78, "rev-vdW-DF2": 0.71}], "agreement": {"margin": 0.03, "all methods": {"on_each_member's_sign": {"agree": 6, "disagree": 0}, "on_each_pair's_order": {"agree": 15, "disagree": 0}}, "RPBE against r²SCAN+rVV10": {"on_each_member's_sign": {"agree": 6, "disagree": 0}, "on_each_pair's_order": {"agree": 15, "disagree": 0}, "mean_difference": -0.03, "mean_absolute_difference_as_percent_of_the_mean_size": 4.8, "mean_absolute_difference_in_changes_between_members_as_percent_of_their_mean_size": 9.2}, "rev-vdW-DF2 against r²SCAN+rVV10": {"on_each_member's_sign": {"agree": 6, "disagree": 0}, "on_each_pair's_order": {"agree": 15, "disagree": 0}, "mean_difference": -0.105, "mean_absolute_difference_as_percent_of_the_mean_size": 16.7, "mean_absolute_difference_in_changes_between_members_as_percent_of_their_mean_size": 17.8}}}, {"quantity": "the energy to take off Cu(g), in eV", "methods_and_checks": ["r²SCAN+rVV10. Each value is one local removal from the lowest structure that a search found, with ligands from within 5 Å. What stays behind was only relaxed, so a value is an upper bound, and can jump by several eV between members with the atom that was within reach and how well its hole heals. All the methods share those structures, so their agreement doesn't make such a jump a trend in etching. None has been checked against a measurement. RPBE and rev-vdW-DF2 are single points on the r²SCAN+rVV10 structures and lattice, and of those only rev-vdW-DF2 has dispersion. The cell keeps the untreated lattice, so a modified layer can be strained. Energies have no zero-point, thermal or spin–orbit terms, and none is a barrier."], "members": [{"member": "1.4 per nm², or 1/8 for each (1×1) cell of the unreconstructed face", "note": "Bonds cut: 7 Cu–Cu and 1 Cu–S.", "r²SCAN+rVV10": 4.52, "RPBE": 3.25, "rev-vdW-DF2": 3.9}, {"member": "2.8 per nm², or 1/4 for each (1×1) cell of the unreconstructed face", "note": "Bonds cut: 7 Cu–Cu and 1 Cu–S.", "r²SCAN+rVV10": 4.53, "RPBE": 3.23, "rev-vdW-DF2": 3.92}, {"member": "5.6 per nm², or 1/2 for each (1×1) cell of the unreconstructed face", "note": "Bonds cut: 7 Cu–Cu and 2 Cu–S.", "r²SCAN+rVV10": 4.33, "RPBE": 3.02, "rev-vdW-DF2": 3.72}, {"member": "8.4 per nm², or 3/4 for each (1×1) cell of the unreconstructed face", "note": "Bonds cut: 9 Cu–Cu and 1 Cu–S.", "r²SCAN+rVV10": 4.45, "RPBE": 3.1, "rev-vdW-DF2": 3.81}, {"member": "11.2 per nm², or 1 for each (1×1) cell of the unreconstructed face", "note": "Bonds cut: 7 Cu–Cu and 2 Cu–S.", "r²SCAN+rVV10": 4.48, "RPBE": 3.13, "rev-vdW-DF2": 3.83}, {"member": "16.7 per nm², or 3/2 for each (1×1) cell of the unreconstructed face", "note": "Bonds cut: 4 Cu–Cu and 3 Cu–S.", "r²SCAN+rVV10": 4.54, "RPBE": 3.12, "rev-vdW-DF2": 3.89}], "agreement": {"margin": 0.03, "all methods": {"on_each_member's_sign": {"agree": 6, "disagree": 0}, "on_each_pair's_order": {"agree": 9, "disagree": 0, "too_close_to_tell": 6}}, "RPBE against r²SCAN+rVV10": {"on_each_member's_sign": {"agree": 6, "disagree": 0}, "on_each_pair's_order": {"agree": 9, "disagree": 0, "too_close_to_tell": 6}, "mean_difference": -1.33, "mean_absolute_difference_as_percent_of_the_mean_size": 29.8, "mean_absolute_difference_in_changes_between_members_as_percent_of_their_mean_size": 70.7}, "rev-vdW-DF2 against r²SCAN+rVV10": {"on_each_member's_sign": {"agree": 6, "disagree": 0}, "on_each_pair's_order": {"agree": 11, "disagree": 0, "too_close_to_tell": 4}, "mean_difference": -0.63, "mean_absolute_difference_as_percent_of_the_mean_size": 14.1, "mean_absolute_difference_in_changes_between_members_as_percent_of_their_mean_size": 25.6}}}]}